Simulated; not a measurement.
{"formula": "Na2BO2(OH)", "space_group": "Pnma", "property": "large polarons", "method": {"name": "r²SCAN, by Fröhlich's model and Feynman's solution of it, from the band masses, the Born charges and the vibrations at Γ", "program": "dft", "known_error": "In our tests on six simple semiconductors and halides, the electrons' coupling lay within 20% of the value that follows from measurements in five (listed by Devreese, arXiv:cond-mat/0004497) and was half of it in CuCl (whose measured phonon we took from memory), and holes, edges of d or f bands and compounds of Pb, Bi or Po weren't tested."}, "notes": ["Masses are in electron masses, at the polar phonons' energy from each band edge, and α is the Fröhlich coupling. The model leaves out short-range forces, which can trap a carrier whatever its α.", "The remaining notes are on the crystal's structure and ground state.", "The gap in r²SCAN is typically 20 to 30% too narrow, by our tests."], "caution": "Some of these results are doubtful; see the notes after them.", "values": {"electron_frohlich_coupling": 3.25, "electron_polaron_binding_meV": 201, "electron_polaron_mass_m_e": 1.1, "hole_frohlich_coupling": 9.68, "hole_polaron_binding_meV": null, "hole_polaron_mass_m_e": null, "mean_longitudinal_polar_phonon_meV": 59}, "structure": {"cell": {"a": 8.583, "b": 3.459, "c": 9.826}, "sites": [["Na", "4c", 0.0704, 0.25, 0.1038], ["Na", "4c", 0.1732, 0.25, 0.4457], ["H", "4c", 0.4018, 0.25, 0.7713], ["B", "4c", 0.1366, 0.25, 0.7403], ["O", "4c", 0.1286, 0.25, 0.8782], ["O", "4c", 0.2698, 0.25, 0.6664], ["O", "4c", 0.4943, 0.25, 0.8373]], "relaxed_in": "r²SCAN", "starting_structure": "a measured one from the Crystallography Open Database"}, "ground_state": {"method": "r²SCAN", "program": "dft", "energy_above_hull_meV_per_atom": 0, "magnetic_order": "none"}, "notes_on_the_results": {"notes": ["ε∞ is 2.30 and ε₀ is 6.24, and 1/ε∞ − 1/ε₀, as a mean over directions, is 0.273. The longitudinal polar modes that screen most lie between 23 and 191 meV. One mean stands for them only roughly.", "Electrons, at Γ: the conductivity mass is 0.52, and α uses ⟨√m⟩² = 0.52. Summed over the polar modes, α is 3.25, and with a mean phonon of 59 meV the length √(ħ/2mω) is 11.1 Å. The polaron is bound by 201 meV, and its mass is 1.1.", "Holes, at Γ: the conductivity mass is 3.2, and α uses ⟨√m⟩² = 4.2. Summed over the polar modes, α is 9.68, and with a mean phonon of 55 meV the length √(ħ/2mω) is 4.1 Å. The polaron is bound by 700 meV, and its mass is 1700. With the band's anisotropy, the coupling is taken to add to the polaron's mass as α = 13.66 would in a round band. By direction and band, the masses run from about 1.6 to 52 or more, so one mass stands for them only roughly. The polaron's binding and mass count as no value, since so strongly coupled a carrier may well trap itself and hop, which a large polaron's model doesn't describe.", "The lowest vibration at Γ, at 19 cm⁻¹, is too near zero to tell whether the crystal would distort."]}, "run_times": {"this_property": ["r²SCAN DFPT Γ-point phonons, permittivity and Born charges with their ground state (28 atoms, 32 k-points, further k-points of its own for the field's response): 50 s on 16 vCPUs (AMD EPYC).", "r²SCAN single point with band energies (28 atoms, 32 k-points, bands at 56 k-points): 11 s on 16 vCPUs (AMD EPYC).", "Together these used 16 vCPU-minutes."]}}